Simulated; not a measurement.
{"formula": "Mg2Au4Sn", "space_group": "C2/m", "property": "electric field gradients and quadrupole couplings", "method": {"name": "r²SCAN", "program": "dft", "known_error": "These runs use's own PAW data, which differ from the ground state's."}, "notes": ["The gradients are for atoms at rest. Vzz is the tensor's principal value of largest size. A coupling is the size of eQVzz/h, for the isotope's tabulated quadrupole moment Q (Stone, IAEA, INDC(NDS)-0833, 2021). A site's number counts its element's sites in the structure's order.", "Spin–orbit coupling is left out, which can move the gradients at and beside Au and Sn. In our tests it moved some heavy elements' by next to nothing, and Bi's in Bi₂Se₃ by over half."], "caution": "Some of these results are doubtful; see the notes after them.", "structure": {"cell": {"a": 8.51, "b": 4.499, "c": 14.11, "beta": 106.7}, "sites": [["Mg", "4i", 0.2902, 0, 0.4261], ["Mg", "4i", 0.4356, 0, 0.13], ["Au", "2a", 0, 0, 0], ["Au", "2c", 0, 0, 0.5], ["Au", "4i", 0.1553, 0, 0.2102], ["Au", "4i", 0.2785, 0, 0.9277], ["Au", "4i", 0.4106, 0, 0.6309], ["Sn", "4i", 0.1281, 0, 0.7151]], "relaxed_in": "r²SCAN", "starting_structure": "a calculated one from the Alexandria database"}, "values": {"sites": {"Mg1": {"Vzz_1e21_V_per_m2": 0.32, "asymmetry": 0.16, "isotope": "25Mg", "quadrupole_coupling_size_MHz": 1.52, "highest_NQR_line_MHz": 0.454}, "Mg2": {"Vzz_1e21_V_per_m2": 0.65, "asymmetry": 0.36, "isotope": "25Mg", "quadrupole_coupling_size_MHz": 3.12, "highest_NQR_line_MHz": 0.914}, "Au1": {"Vzz_1e21_V_per_m2": 3.86, "asymmetry": 0.55, "Vzz_axis": "along b", "isotope": "197Au", "quadrupole_coupling_size_MHz": 51.0, "highest_NQR_line_MHz": 26.7}, "Au2": {"Vzz_1e21_V_per_m2": 6.55, "asymmetry": 0.42, "Vzz_axis": "at 53° to its shortest bond (to Mg)", "isotope": "197Au", "quadrupole_coupling_size_MHz": 86.6, "highest_NQR_line_MHz": 44.6}, "Au3": {"Vzz_1e21_V_per_m2": -6.58, "asymmetry": 0.67, "Vzz_axis": "towards a neighbouring Mg", "isotope": "197Au", "quadrupole_coupling_size_MHz": 87.0, "highest_NQR_line_MHz": 46.7}, "Au4": {"Vzz_1e21_V_per_m2": 8.88, "asymmetry": 0.22, "Vzz_axis": "at 12° to its shortest bond (to Mg)", "isotope": "197Au", "quadrupole_coupling_size_MHz": 117, "highest_NQR_line_MHz": 59.2}, "Au5": {"Vzz_1e21_V_per_m2": 4.33, "asymmetry": 0.39, "Vzz_axis": "at 46° to its shortest bond (to Mg)", "isotope": "197Au", "quadrupole_coupling_size_MHz": 57.2, "highest_NQR_line_MHz": 29.4}, "Sn": {"Vzz_1e21_V_per_m2": 4.47, "asymmetry": 0.79}}}, "ground_state": {"method": "r²SCAN", "program": "dft", "energy_above_hull_meV_per_atom": 75, "magnetic_order": "none"}, "notes_on_the_results": {"notes": ["At Au1, a coarser mesh of k-points changes the gradient by 15%.", "At Au5, a coarser mesh of k-points changes the gradient by 13%.", "By Löwdin's projections in the DFT code, Au2's d orbitals hold 9.78 electrons, and dxy + dx²−y² − (dxz + dyz)/2 − dz² is −0.01, with z along the axis of Vzz; Au3's d orbitals hold 9.76 electrons, and dxy + dx²−y² − (dxz + dyz)/2 − dz² is −0.02, with z along the axis of Vzz; Au4's d orbitals hold 9.80 electrons, and dxy + dx²−y² − (dxz + dyz)/2 − dz² is +0.02, with z along the axis of Vzz. These counts move charge from anions to cations, so they compare only between sites with like neighbours, and to about 0.03 electron. A positive imbalance makes Vzz more positive, but uneven p orbitals, which aren't counted, often outweigh it.", "The gradient at Au1, Au2, Au3, Au4 and Au5 is less sure than the known error says. Those of linear gold(I) were 11 to 38% too small, and those of square-planar gold(III) up to 1.9 mm/s off, most of all where the measured one is near zero.", "At Mg1, Mg2 and Sn, a coarser mesh of k-points may change the gradient by up to a quarter, or by 0.04 × 10²¹ V/m² where it is small."]}, "run_times": {"this_property": ["r²SCAN single point with electric field gradients (14 atoms, 784 k-points): 57 s on 16 vCPUs (Intel Xeon).", "r²SCAN single point with electric field gradients on a coarser k-mesh as a check (14 atoms, 363 k-points): 70 s on 4 vCPUs (Intel Xeon).", "r²SCAN single point (14 atoms, 363 k-points): 53 s on 16 vCPUs (Intel Xeon).", "Together these used 34 vCPU-minutes."]}}